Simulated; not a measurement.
{"formula": "Li2(BH4)(NH2)", "space_group": "R-3", "property": "Raman spectrum", "method": {"name": "harmonic modes at Γ, from force constants, Born charges and Raman tensors by perturbation theory in r²SCAN, with Placzek's formula for a powder's areas at 532 nm and 300 K, off resonance", "program": "The DFT code, with our own scripts for the modes, their symmetries and their areas", "known_error": "In our tests on 40 insulators, half of 110 measured Raman lines were met within 1.4%, and nine in ten within 7%; the line of largest area was the one that is measured strongest in 8 of 10 crystals (whose spectra we took from memory), and no efficiency was set against a measured one."}, "notes": ["Strongest means of largest area. Widths aren't calculated, and a narrow line may stand taller.", "Only a few kinds of bond are examined in naming a mode's motion, so it may also stretch others.", "The remaining notes are on the crystal's structure and ground state.", "The gap in r²SCAN is typically 20 to 30% too narrow, by our tests."], "structure": {"cell": {"a": 14.282, "c": 8.998}, "sites": [["Li", "18f", 0.0316, 0.1483, 0.0831], ["Li", "18f", 0.0455, 0.6045, 0.8872], ["B", "18f", 0.0094, 0.4198, 0.844], ["N", "18f", 0.0292, 0.1566, 0.8537], ["H", "18f", 0.0082, 0.7249, 0.8898], ["H", "18f", 0.0096, 0.5253, 0.2412], ["H", "18f", 0.0141, 0.7568, 0.4412], ["H", "18f", 0.0366, 0.1309, 0.7508], ["H", "18f", 0.0679, 0.4745, 0.946], ["H", "18f", 0.0892, 0.2357, 0.8526]], "relaxed_in": "r²SCAN", "starting_structure": "a calculated one from the Materials Project"}, "values": {"lines_allowed_by_symmetry": 60, "strongest_line_cm-1": 2359, "strongest_line_percent_of_area": 33, "strongest_line_efficiency_1e-9_per_cm_per_sr": 150, "total_efficiency_1e-9_per_cm_per_sr": 440, "lines": [{"frequency_cm-1": 98, "symmetry": "Eg", "area_percent_of_strongest": 5, "kinetic_energy_and_motion": "N 49%, H 28%, Li 20%; shifts NH₂ groups"}, {"frequency_cm-1": 117, "symmetry": "Ag", "area_percent_of_strongest": 7, "kinetic_energy_and_motion": "B 49%, H 29%; shifts BH₄ groups"}, {"frequency_cm-1": 127, "symmetry": "Eg", "area_percent_of_strongest": 2, "kinetic_energy_and_motion": "N 43%, Li 34%"}, {"frequency_cm-1": 131, "symmetry": "Ag", "area_percent_of_strongest": 2, "kinetic_energy_and_motion": "H 44%, N 28%, Li 19%"}, {"frequency_cm-1": 149, "symmetry": "Ag", "area_percent_of_strongest": "<1", "kinetic_energy_and_motion": "Li 32%, B 27%, N 25%"}, {"frequency_cm-1": 168, "symmetry": "Eg", "area_percent_of_strongest": 2, "kinetic_energy_and_motion": "B 48%, H 34%; shifts BH₄ groups"}, {"frequency_cm-1": 200, "symmetry": "Ag", "area_percent_of_strongest": "<1", "kinetic_energy_and_motion": "Li 51%, H 31%, B 17%"}, {"frequency_cm-1": 202, "symmetry": "Eg", "area_percent_of_strongest": 1, "kinetic_energy_and_motion": "B 38%, Li 35%, H 20%"}, {"frequency_cm-1": 230, "symmetry": "Eg", "area_percent_of_strongest": "<1", "kinetic_energy_and_motion": "Li 56%, H 31%"}, {"frequency_cm-1": 241, "symmetry": "Ag", "area_percent_of_strongest": "<1", "kinetic_energy_and_motion": "Li 29%, H 27%, B 23%"}, {"frequency_cm-1": 250, "symmetry": "Ag", "area_percent_of_strongest": "<1", "kinetic_energy_and_motion": "Li 40%, B 39%, H 18%"}, {"frequency_cm-1": 261, "symmetry": "Eg", "area_percent_of_strongest": 2, "kinetic_energy_and_motion": "B 34%, Li 30%, H 19%"}, {"frequency_cm-1": 271, "symmetry": "Eg", "area_percent_of_strongest": "<1", "kinetic_energy_and_motion": "Li 43%, H 30%, N 16%"}, {"frequency_cm-1": 281, "symmetry": "Ag", "area_percent_of_strongest": "<1", "kinetic_energy_and_motion": "Li 39%, N 35%"}, {"frequency_cm-1": 292, "symmetry": "Eg", "area_percent_of_strongest": 2, "kinetic_energy_and_motion": "Li 31%, H 30%, B 26%"}, {"frequency_cm-1": 312, "symmetry": "Eg", "area_percent_of_strongest": 1, "kinetic_energy_and_motion": "H 44%, Li 30%, B 18%"}, {"frequency_cm-1": 314, "symmetry": "Ag", "area_percent_of_strongest": 6, "kinetic_energy_and_motion": "N 39%, H 25%, Li 24%"}, {"frequency_cm-1": 322, "symmetry": "Ag", "area_percent_of_strongest": "<1", "kinetic_energy_and_motion": "H 59%, N 15%"}, {"frequency_cm-1": 335, "symmetry": "Eg", "area_percent_of_strongest": 1, "kinetic_energy_and_motion": "H 33%, Li 30%, B 26%"}, {"frequency_cm-1": 341, "symmetry": "Ag", "area_percent_of_strongest": "<1", "kinetic_energy_and_motion": "Li 53%, B 21%, H 16%"}, {"frequency_cm-1": 371, "symmetry": "Eg", "area_percent_of_strongest": 2, "kinetic_energy_and_motion": "Li 69%, N 16%"}, {"frequency_cm-1": 372, "symmetry": "Ag", "area_percent_of_strongest": "<1", "kinetic_energy_and_motion": "Li 72%, N 23%"}, {"frequency_cm-1": 393, "symmetry": "Eg", "area_percent_of_strongest": "<1", "kinetic_energy_and_motion": "Li 56%, N 29%"}, {"frequency_cm-1": 420, "symmetry": "Eg", "area_percent_of_strongest": "<1", "kinetic_energy_and_motion": "Li 43%, N 38%, H 17%"}, {"frequency_cm-1": 427, "symmetry": "Ag", "area_percent_of_strongest": "<1", "kinetic_energy_and_motion": "Li 61%, N 31%"}, {"frequency_cm-1": 444, "symmetry": "Ag", "area_percent_of_strongest": "<1", "kinetic_energy_and_motion": "H 46%, Li 41%"}, {"frequency_cm-1": 469, "symmetry": "Eg", "area_percent_of_strongest": "<1", "kinetic_energy_and_motion": "H 92%; turns BH₄ groups"}, {"frequency_cm-1": 469, "symmetry": "Ag", "area_percent_of_strongest": "<1", "kinetic_energy_and_motion": "H 81%; turns BH₄ groups"}, {"frequency_cm-1": 486, "symmetry": "Ag", "area_percent_of_strongest": "<1", "kinetic_energy_and_motion": "Li 73%"}, {"frequency_cm-1": 489, "symmetry": "Eg", "area_percent_of_strongest": "<1", "kinetic_energy_and_motion": "H 88%; turns BH₄ groups"}, {"frequency_cm-1": 518, "symmetry": "Ag", "area_percent_of_strongest": "<1", "kinetic_energy_and_motion": "H 87%; turns BH₄ groups"}, {"frequency_cm-1": 519, "symmetry": "Eg", "area_percent_of_strongest": 2, "kinetic_energy_and_motion": "Li 68%, H 22%"}, {"frequency_cm-1": 658, "symmetry": "Ag", "area_percent_of_strongest": "<1", "kinetic_energy_and_motion": "H 87%; turns NH₂ groups"}, {"frequency_cm-1": 668, "symmetry": "Eg", "area_percent_of_strongest": 7, "kinetic_energy_and_motion": "H 84%; turns NH₂ groups"}, {"frequency_cm-1": 702, "symmetry": "Ag", "area_percent_of_strongest": "<1", "kinetic_energy_and_motion": "H 89%; turns NH₂ groups"}, {"frequency_cm-1": 702, "symmetry": "Eg", "area_percent_of_strongest": "<1", "kinetic_energy_and_motion": "H 83%; turns NH₂ groups"}, {"frequency_cm-1": 1095, "symmetry": "Ag", "area_percent_of_strongest": "<1", "kinetic_energy_and_motion": "H 85%, B 15%; bends BH₄ groups"}, {"frequency_cm-1": 1099, "symmetry": "Eg", "area_percent_of_strongest": 2, "kinetic_energy_and_motion": "H 85%; bends BH₄ groups"}, {"frequency_cm-1": 1147, "symmetry": "Ag", "area_percent_of_strongest": "<1", "kinetic_energy_and_motion": "H 86%; bends BH₄ groups"}, {"frequency_cm-1": 1153, "symmetry": "Eg", "area_percent_of_strongest": "<1", "kinetic_energy_and_motion": "H 87%; bends BH₄ groups"}, {"frequency_cm-1": 1206, "symmetry": "Ag", "area_percent_of_strongest": "<1", "kinetic_energy_and_motion": "H 86%; bends BH₄ groups"}, {"frequency_cm-1": 1211, "symmetry": "Eg", "area_percent_of_strongest": "<1", "kinetic_energy_and_motion": "H 86%; bends BH₄ groups"}, {"frequency_cm-1": 1271, "symmetry": "Eg", "area_percent_of_strongest": 2, "kinetic_energy_and_motion": "H 97%; bends BH₄ groups"}, {"frequency_cm-1": 1275, "symmetry": "Ag", "area_percent_of_strongest": 2, "kinetic_energy_and_motion": "H 98%; bends BH₄ groups"}, {"frequency_cm-1": 1341, "symmetry": "Ag", "area_percent_of_strongest": 6, "kinetic_energy_and_motion": "H 100%; bends BH₄ groups"}, {"frequency_cm-1": 1344, "symmetry": "Eg", "area_percent_of_strongest": 7, "kinetic_energy_and_motion": "H 100%; bends BH₄ groups"}, {"frequency_cm-1": 1545, "symmetry": "Eg", "area_percent_of_strongest": "<1", "kinetic_energy_and_motion": "H 92%; bends NH₂ groups"}, {"frequency_cm-1": 1553, "symmetry": "Ag", "area_percent_of_strongest": "<1", "kinetic_energy_and_motion": "H 92%; bends NH₂ groups"}, {"frequency_cm-1": 2359, "symmetry": "Ag", "area_percent_of_strongest": 100, "kinetic_energy_and_motion": "H 99%; stretches B–H"}, {"frequency_cm-1": 2360, "symmetry": "Eg", "area_percent_of_strongest": "<1", "kinetic_energy_and_motion": "H 99%; stretches B–H symmetrically"}, {"frequency_cm-1": 2411, "symmetry": "Ag", "area_percent_of_strongest": 26, "kinetic_energy_and_motion": "H 92%; stretches B–H antisymmetrically"}, {"frequency_cm-1": 2414, "symmetry": "Ag", "area_percent_of_strongest": 1, "kinetic_energy_and_motion": "H 91%; stretches B–H antisymmetrically"}, {"frequency_cm-1": 2415, "symmetry": "Eg", "area_percent_of_strongest": 8, "kinetic_energy_and_motion": "H 91%; stretches B–H antisymmetrically"}, {"frequency_cm-1": 2418, "symmetry": "Eg", "area_percent_of_strongest": 26, "kinetic_energy_and_motion": "H 90%; stretches B–H antisymmetrically"}, {"frequency_cm-1": 2431, "symmetry": "Ag", "area_percent_of_strongest": 3, "kinetic_energy_and_motion": "H 90%; stretches B–H antisymmetrically"}, {"frequency_cm-1": 2450, "symmetry": "Eg", "area_percent_of_strongest": 20, "kinetic_energy_and_motion": "H 90%; stretches B–H antisymmetrically"}, {"frequency_cm-1": 3422, "symmetry": "Ag", "area_percent_of_strongest": 30, "kinetic_energy_and_motion": "H 95%; stretches N–H symmetrically"}, {"frequency_cm-1": 3422, "symmetry": "Eg", "area_percent_of_strongest": 3, "kinetic_energy_and_motion": "H 95%; stretches N–H symmetrically"}, {"frequency_cm-1": 3490, "symmetry": "Eg", "area_percent_of_strongest": 4, "kinetic_energy_and_motion": "H 92%; stretches N–H antisymmetrically"}, {"frequency_cm-1": 3491, "symmetry": "Ag", "area_percent_of_strongest": 5, "kinetic_energy_and_motion": "H 92%; stretches N–H antisymmetrically"}], "optical_modes_by_where_symmetry_allows_them": {"Raman": "30Ag + 30Eg", "infrared": "29Au + 29Eu"}, "mean_electronic_permittivity": 2.33}, "ground_state": {"method": "r²SCAN", "program": "dft", "energy_above_hull_meV_per_atom": 17, "magnetic_order": "none"}, "notes_on_the_results": {"notes": ["In the vibration at 2359 cm⁻¹, with the largest move of an atom taken as 0.1 Å, the first-order changes of length include +0.04 to +0.10 Å for B–H (1.22 Å long).", "For the three strongest lines, the sites with at least 15% of the kinetic energy are: H5 (62%) and H2 (15%) in the Ag line at 2359 cm⁻¹; H4 (48%) and H6 (47%) in the Ag line at 3422 cm⁻¹; H1 (33%), H5 (29%) and H2 (24%) in the Ag line at 2411 cm⁻¹. An element's sites are numbered in the structure's order.", "A separate calculation of its harmonic spectrum, by frozen waves, found no imaginary mode at its own wavevectors."]}, "run_times": {"this_property": ["r²SCAN DFPT Γ-point phonons, permittivity and Born charges with their ground state (60 atoms, 3×3×3 k-mesh, further k-points of its own for the field's response): 2.3 min on 16 vCPUs (Intel Xeon).", "r²SCAN DFPT Raman tensors and χ⁽²⁾ with their ground state (60 atoms, 2×2×2 k-mesh, further k-points of its own for the field's response): 41 s on 16 vCPUs (Intel Xeon).", "Together these used 48 vCPU-minutes."]}}